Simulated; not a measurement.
{"formula": "Nb2NiRuSn2", "space_group": "I-42d", "property": "lattice thermal conductivity", "of": {"temperature_K": 300}, "method": {"name": "the phonons' Boltzmann equation with three-phonon, four-phonon and isotope scattering, and wave-like tunnelling between branches, on forces from r²SCAN", "program": "The DFT code, phono3py 4.13 and FourPhonon 1.3, with our own scripts for the force constants", "known_error": "In our test of r²SCAN near 300 K on 44 crystals that are bonded in three dimensions, it lay typically 13% above single crystals' measured values and 50% above polycrystals', and one in ten was off by a factor of 2."}, "notes": ["The conductivity is a mean over directions, for the perfect lattice as it is at 0 K, whether or not that survives to this temperature.", "The force constants were fitted to the forces in 118 randomly displaced supercells, with Born charges found by perturbation theory with r²SCAN.", "The strongest bonds set the cubic forces' share, which says little of a loosely held atom.", "The carriers' medians are weighted by the heat that each mode carries, and that of the free path needn't be the product of the other two. These medians follow whichever modes still carry the heat, so more scattering can raise them.", "Branches are counted from the lowest at each wavevector.", "The phonons' mesh has 810 wavevectors, and a listed mode's share of the heat is that of all its equivalent wavevectors together. The modes nearest Γ also stand for the longer waves that the mesh misses, so their shares, and those of the lowest frequencies, depend on the mesh.", "Tunnelling between branches is in the conductivity, and is left out of the shares of the heat and of the medians.", "The crystal is taken as perfectly ordered, and any mixing of its elements on one kind of site, as in a solid solution, would usually lower the conductivity, and greatly if their masses differ widely.", "Wavevectors q are in the reciprocal axes of the conventional cell.", "The values leave out spin–orbit coupling.", "The remaining notes are on the crystal's structure and ground state.", "In an intermetallic compound, boride, carbide or silicide of a transition metal, the gap in r²SCAN can be too wide as well as too narrow."], "structure": {"cell": {"a": 6.085, "c": 12.134}, "sites": [["Nb", "8d", 0.2532, 0.25, 0.125], ["Ni", "4a", 0, 0, 0], ["Ru", "4b", 0, 0, 0.5], ["Sn", "8d", 0.7626, 0.25, 0.125]], "relaxed_in": "r²SCAN", "starting_structure": "a calculated one from the Open Quantum Materials Database"}, "values": {"conductivity_W_per_m_K": 13, "conductivity_by_axis_W_per_m_K": {"a": 13, "b": 13, "c": 12}, "isotopically_pure_conductivity_W_per_m_K": 13, "conductivity_in_100_nm_grains_W_per_m_K": 7.4, "conductivity_by_axis_within_one_100_nm_grain_W_per_m_K": {"a": 7.7, "b": 7.7, "c": 6.8}, "frequency_below_which_heat_is_carried_in_100_nm_grains_cm-1": {"50%": 89, "90%": 178}, "percent_of_heat_by_the_lowest_three_branches_in_100_nm_grains": 56, "lattice_thermal_diffusivity_mm2_per_s": 6.3, "isochoric_heat_capacity_MJ_per_m3_K": 2.07, "heat_carriers": {"median_free_path_nm": 67, "median_speed_km_per_s": 2.8, "median_lifetime_ps": 21, "percent_of_heat_capacity_that_carries_half_the_heat": 1.5}, "frequency_below_which_heat_is_carried_cm-1": {"50%": 68, "90%": 162}, "percent_of_heat_by_frequency_cm-1": {"0 to 20": 7, "20 to 40": 16, "40 to 60": 20, "60 to 80": 21, "80 to 100": 10, "100 to 120": 7, "120 to 140": 6, "140 to 160": 2, "160 to 180": 5, "180 to 200": 3, "over 200": 2}, "percent_of_heat_by_branch": {"1": 23, "2": 23, "3": 25, "4": 3, "5": 2, "6": 1, "7 to 36": 22}, "modes_that_carry_the_most_heat": [{"branch": 3, "at": "q = (1/9, 0, 1/5)", "equivalent_wavevectors": 8, "frequency_cm-1": 45, "speed_km_per_s": 5.3, "lifetime_ps": 58, "percent_of_heat": 3.7}, {"branch": 3, "at": "q = (1/9, 0, 0)", "equivalent_wavevectors": 4, "frequency_cm-1": 34, "speed_km_per_s": 5.5, "lifetime_ps": 71, "percent_of_heat": 3.0}, {"branch": 3, "at": "q = (1/9, 1/9, 1/5)", "equivalent_wavevectors": 8, "frequency_cm-1": 55, "speed_km_per_s": 5.2, "lifetime_ps": 47, "percent_of_heat": 2.6}, {"branch": 1, "at": "q = (1/9, 0, 0)", "equivalent_wavevectors": 4, "frequency_cm-1": 17, "speed_km_per_s": 2.9, "lifetime_ps": 210, "percent_of_heat": 2.3}, {"branch": 2, "at": "q = (1/9, 0, 0)", "equivalent_wavevectors": 4, "frequency_cm-1": 18, "speed_km_per_s": 2.8, "lifetime_ps": 200, "percent_of_heat": 2.1}, {"branch": 1, "at": "q = (1/9, 0, 1/5)", "equivalent_wavevectors": 8, "frequency_cm-1": 23, "speed_km_per_s": 2.9, "lifetime_ps": 110, "percent_of_heat": 2.0}, {"branch": 3, "at": "q = (1/9, 1/9, 0)", "equivalent_wavevectors": 4, "frequency_cm-1": 47, "speed_km_per_s": 5.3, "lifetime_ps": 59, "percent_of_heat": 1.9}, {"branch": 3, "at": "q = (2/9, 1/9, 1/5)", "equivalent_wavevectors": 16, "frequency_cm-1": 78, "speed_km_per_s": 5.0, "lifetime_ps": 22, "percent_of_heat": 1.9}], "heat_capacity_weighted_anharmonic_linewidth_percent_of_frequency": 0.58, "cubic_forces_at_classical_thermal_displacements_percent_of_harmonic": 12, "four_phonon_percent_of_heat_carrying_phonons_scattering": 3, "tunnelling_percent_of_conductivity": 3}, "ground_state": {"method": "r²SCAN", "program": "dft", "energy_above_hull_meV_per_atom": 0, "magnetic_order": "none"}, "notes_on_the_results": {"notes": ["The conductivity would be 3% higher without four-phonon scattering, and unchanged in the relaxation-time approximation.", "Our own correction for the longest sound waves, which phono3py's mesh samples poorly, gives 10% of the conductivity.", "The grains' walls are taken to scatter every phonon. The conductivity in grains includes 0.34 W/(m K) of tunnelling, which was calculated again with the walls' scattering added to the modes' widths. The values by axis within one grain include tunnelling.", "By the fitted force constants, the lowest optical mode at Γ is 94 cm⁻¹, with 60% of its kinetic energy on Sn and 40% on Nb; and the lowest mode of the waves that double the cell, at the zone-boundary point q = (0, 0, 1), is 70 cm⁻¹, moving the atoms mostly perpendicular to c, with 48% of its kinetic energy on Sn, 27% on Nb and 17% on Ru. A mode can be low because its atoms are heavy, so these shares needn't show which atom is held most loosely.", "A separate calculation of its harmonic spectrum, by frozen waves, found no imaginary mode at its own wavevectors."]}, "run_times": {"this_property": ["Drawing of randomly displaced supercells: 2 s on 4 vCPUs (AMD EPYC).", "r²SCAN single point, 122 runs: from 22 s (36 atoms, 32 k-points) to 1.8 min (60 atoms, 60 k-points) on 16 vCPUs (AMD EPYC), summing to 90 min.", "r²SCAN DFPT permittivity and Born charges with their ground state (12 atoms, 200 k-points, further k-points of its own for the field's response): 36 s on 16 vCPUs (AMD EPYC).", "phono3py and FourPhonon, phonon Boltzmann transport with three-phonon scattering and randomly sampled four-phonon processes, after a fit of force constants to given forces (12 atoms, 810 three-phonon q-points): 4.1 min on 16 vCPUs (AMD EPYC).", "Together these used 25 vCPU-hours."]}}